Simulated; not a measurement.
{"formula": "HfSe2", "space_group": "P-3m1", "property": "point defect", "of": {"defect": "Al on Hf's site"}, "method": {"name": "r²SCAN+rVV10 supercell at one k-point, searched from several starting structures in PBEsol, corrected for its size, and set against HSE06's band edges, with the energies of the states that are stable or nearly so from a larger supercell of 108 atoms", "program": "VASP 6.6.1, with our DFT code for the band edges and the permittivity, and pydefect 0.10.1 for the correction", "known_error": "Twenty-four acceptors' levels were 0.26 eV from measured ones on average, and mostly too deep; formation energies were 0.5 eV off for Schottky and Frenkel pairs, nearly all in halides, and a like calculation of neutral oxygen vacancies was 0.8 eV off; those tests had no larger supercell, with which 21 acceptors' error fell from 0.22 to 0.16 eV."}, "notes": ["Charges from +1 to −1 were calculated, in a supercell of 54 atoms whose images lie 11.3 Å apart. There, at one mean-value k-point, away from Γ, VASP relaxed eight defect structures with PBEsol, and then, with r²SCAN+rVV10, the best at each charge that the defect held. A relaxation stops, often at its first step in the second functional, once it is predicted to gain under 4 meV more in the first or 8 meV in the second, and that gain is counted. One that runs out of steps may have up to 50 meV left. The size correction (after Kumagai and Oba) uses a static permittivity of 6 to 44 by axis.", "Only the nearest neighbours are listed, so longer bonds may be left out.", "The remaining notes are on the crystal's structure and ground state.", "With spin–orbit coupling a gap in r²SCAN+rVV10 is usually too narrow, so it needn't be nearer the real one than the gap without."], "caution": "The crystal's structure or ground state is in some doubt; see the notes after the results.", "structure": {"cell": {"a": 3.752, "c": 6.207}, "sites": [["Hf", "1a", 0, 0, 0], ["Se", "2d", "1/3", "2/3", 0.2511]], "relaxed_in": "r²SCAN+rVV10", "starting_structure": "a calculated one from the Materials Project"}, "values": {"host_band_gap_eV": 1.16, "stable_charges": [0, -1], "transition_levels": [{"charges": "0/-1", "above_valence_band_eV": 0.01, "below_conduction_band_eV": 1.14, "kind": "shallow acceptor"}], "formation_energy_with_fermi_level_at_valence_band_top_eV": {"0": 1.0, "-1": 1.02}, "formation_energy_with_fermi_level_in_mid_gap_eV": 0.44, "growth_for_these_energies": {"favours_the_defect": "most", "chemical_potentials_from_elements_at_0_K_eV": {"Al": -2.39, "Hf": -4.53}, "in_equilibrium_with": ["solid HfSe₃ from the Materials Project", "solid Al₂Se₃ from the Materials Project"]}}, "ground_state": {"method": "r²SCAN+rVV10", "program": "our DFT code", "energy_above_hull_meV_per_atom": 0, "magnetic_order": "none"}, "notes_on_the_results": {"notes": ["Aligned by the mean electrostatic potential, HSE06's valence-band top lies 0.17 eV below r²SCAN+rVV10's, and its conduction-band bottom 0.18 eV above r²SCAN+rVV10's, whose gap is 0.81 eV with the supercell's settings. These values leave out spin–orbit coupling, which narrows the ground state's gap by 0.18 eV. Unless it is said below, a deep level stays put while those edges move, so its depth changes by that edge's shift.", "With r²SCAN+rVV10, VASP also relaxed the states that are stable or nearly so in a larger supercell, of 108 atoms whose images lie 14.4 Å apart, and corrected them likewise. That changed their energies by −0.03 eV at −1. The results include those changes, while the structures and any other state's energy are the first cell's. Counting from the valence-band top, the first cell alone gave (0/−1) shallow, about 0.014 eV from the valence-band top by a hydrogen-like model.", "The level (0/−1) is shallow: no deeper state of its hole was found by a search that began in PBEsol, and a hydrogen-like model with a calculated band mass of 0.56 free-electron masses binds it by roughly 0.014 eV.", "At a charge of −1, it has 6 Se at 2.59 Å, where Hf had 6 Se at 2.67 Å.", "With the Fermi level less than 0.14 eV below the conduction-band bottom its energy is below zero, so it would form until it had pushed the Fermi level back.", "The remaining notes are on the crystal's structure and ground state.", "At its size, the gap in r²SCAN+rVV10 is typically 20 to 40% too narrow, by our tests, and can be under half the real one."]}, "run_times": {"this_property": ["Our DFT code, r²SCAN single point, 2 runs (3 atoms): 5 s (144 k-points) and 8 s (600 k-points) on 4 vCPUs (AMD EPYC).", "Our DFT code, r²SCAN single point with band energies, 4 runs (3 atoms): from 5 s (320 k-points, bands at 15 k-points) to 7 s (320 k-points, bands at 207 k-points) on 4 vCPUs (AMD EPYC), summing to 23 s.", "Our DFT code, HSE06 single point with band energies (3 atoms, 243 k-points, bands at 4 k-points): 40 s on 16 vCPUs (AMD EPYC).", "Our DFT code, r²SCAN DFPT Γ-point phonons, permittivity and Born charges with their ground state (3 atoms, 243 k-points, 1,125-point k-mesh for the density and further k-points of its own for the field's response): 58 s on 4 vCPUs (AMD EPYC).", "pydefect, finite-size charge corrections, 11 runs: 2 to 3 s each on 4 vCPUs, summing to 27 s.", "Its runs, timed or not, include those on the perfect crystal, and any on an element, but not those behind its hull of competing phases."]}}